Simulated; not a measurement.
{"formula": "C5H12ClNO2", "space_group": "P2_1", "property": "lattice thermal conductivity", "of": {"temperature_K": 300}, "method": {"name": "the phonons' Boltzmann equation with three-phonon, four-phonon and isotope scattering, and wave-like tunnelling between branches, on forces from r²SCAN+rVV10", "program": "The DFT code, phono3py 4.13 and FourPhonon 1.3, with our own scripts for the force constants", "known_error": "In our tests near 300 K, some in PBEsol, crystals that were too anharmonic for this method or had imaginary modes came out at 0.3 to 4 times the measured value."}, "notes": ["An element's sites are numbered in the order in which the structure lists them.", "Wavevectors q are in the reciprocal axes of the conventional cell.", "The remaining notes are on the crystal's structure and ground state.", "In a crystal of molecules, the gap in r²SCAN+rVV10 was typically 35 to 45% narrower than by G₀W₀ in our tests."], "caution": "Some of these results are doubtful; see the notes after them.", "values": {"conductivity_W_per_m_K": null}, "structure": {"cell": {"a": 5.396, "b": 7.031, "c": 9.708, "beta": 92.97}, "sites": [["C", "2a", 0.0794, 0, 0.3307], ["C", "2a", 0.0912, 0.7466, 0.083], ["C", "2a", 0.2912, 0.8636, 0.3109], ["C", "2a", 0.3291, 0.8158, 0.1586], ["C", "2a", 0.4425, 0.9828, 0.084], ["H", "2a", -0.0167, 0.1176, 0.8719], ["H", "2a", 0.0152, 0.7586, 0.6971], ["H", "2a", 0.0534, 0.3556, 0.9171], ["H", "2a", 0.0649, 0.6327, 0.3663], ["H", "2a", 0.1269, 0.7166, -0.0244], ["H", "2a", 0.2469, 0.7218, 0.4942], ["H", "2a", 0.3088, 0.0973, 0.0654], ["H", "2a", 0.3742, 0.5871, 0.3742], ["H", "2a", 0.4628, 0.9245, 0.356], ["H", "2a", 0.5033, 0.9346, -0.0158], ["H", "2a", 0.3991, 0.5415, 0.8558], ["H", "2a", 0.4657, 0.7004, 0.1626], ["O", "2a", 0.1318, 0.1739, 0.2908], ["O", "2a", 0.1169, 0.451, 0.624], ["N", "2a", 0.2394, 0.6885, 0.3905], ["Cl", "2a", 0.2803, 0.9441, 0.6648]], "relaxed_in": "r²SCAN+rVV10", "starting_structure": "a measured one from the Crystallography Open Database"}, "ground_state": {"method": "r²SCAN+rVV10", "program": "dft", "energy_above_hull_meV_per_atom": 97, "magnetic_order": "none"}, "notes_on_the_results": {"notes": ["The conductivity isn't settled, since the calculation gives its phonons a mean width of 59.2% of their frequencies, counting none as over 100%, which is too wide for the method, whose limit is 8%. That width may be the method's error, since the crystal has stiff bonds, with phonons up to 3273 cm⁻¹, and where such bonds swing, as in a molecular ion, this method can overstate four-phonon scattering. Without four-phonon scattering, whose calculated rates are unsure once they are so high, the mean width would be 5.7%. The fitted force constants give no imaginary phonon.", "Much of the heat would pass by tunnelling between modes, which this method overestimates in a crystal of weakly bound layers, chains or molecules. The solution itself came to 3.54 W/(m K), as a mean over directions. That and the figures below may be far off, and count as no values. In our tests, crystals that were too anharmonic mostly came out at 0.4 to 0.9 times their measured conductivities, but CuI at 4 times. The force constants were fitted to the forces in 142 randomly displaced supercells, with Born charges found by perturbation theory with r²SCAN.", "By direction, the solution came to 3.91 W/(m K) along a, 3.72 along b and 3.00 along c. The lowest isn't settled, since much of it is tunnelling between modes, which this method overestimates across weakly bound layers or chains. The middle principal value, 3.72, may be too high, since 99% of it is tunnelling between modes, which this method overestimates across weakly bound chains or molecules.", "The heat capacity is 1.69 MJ/(m³ K). In displacements as large as classical thermal motion's, the cubic forces are 14% of the harmonic ones. The strongest bonds set that figure, which says little of a loosely held atom. Over all the modes, most of which carry little heat, the phonons' widths are on average 59.2% of their frequencies, and would be 5.7% without four-phonon scattering. Four-phonon collisions make 69% of the scattering of those that carry the heat.", "Half of the heat is carried by phonons below 38 cm⁻¹, and nine tenths below 188, in a spectrum that reaches 3273 and whose widest gap runs from 1746 to 3009. Half is carried by free paths of over 0.41 nm, in modes that hold 0.78% of the heat capacity. Half is carried by phonons that are faster than 1.4 km/s, and half by those that live longer than 0.43 ps. These medians follow whichever modes still carry the heat, so more scattering can raise them.", "By frequency, in steps of 50 cm⁻¹ from zero, the shares of the heat are 60, 21, 5, 5, 0, 1, 3 and 0%, with 5% above 400. By branch, counted from the lowest at each wavevector, the first 6 carry 21, 32, 6, 7, 2 and 9%, and the other 120 together 23%.", "These are the 8 modes with the largest shares of the heat on this mesh of 105 wavevectors, each with its number of equivalent wavevectors, its frequency, speed and lifetime, and their joint share: branch 2 at q = (1/7, 0, 0), ×2, 24 cm⁻¹, 2.4 km/s, 0.94 ps, 8.3%; branch 2 at q = (0, 1/5, 1/3), ×4, 31 cm⁻¹, 1.2 km/s, 1.6 ps, 7.8%; branch 6 at q = (0, 1/5, 1/3), ×4, 65 cm⁻¹, 1.7 km/s, 0.76 ps, 7.5%; branch 1 at q = (1/7, 0, 0), ×2, 19 cm⁻¹, 2.2 km/s, 0.95 ps, 7.3%; branch 2 at q = (0, 0, 1/3), ×2, 27 cm⁻¹, 2.0 km/s, 0.65 ps, 6.4%; branch 1 at q = (1/7, 0, 1/3), ×2, 28 cm⁻¹, 1.9 km/s, 0.66 ps, 3.9%; branch 4 at q = (3/7, 2/5, 0), ×4, 56 cm⁻¹, 1.2 km/s, 0.95 ps, 3.0%; branch 3 at q = (1/7, 0, 0), ×2, 41 cm⁻¹, 4.1 km/s, 0.10 ps, 2.6%. The modes nearest Γ also stand for the longer waves that the mesh misses, so their shares, and those of the lowest frequencies, depend on the mesh. The four-phonon rates are sampled at random, so the lifetime and share of a mode that is scattered mostly that way can be far off.", "It would be 6% higher without four-phonon scattering, the same with one isotope of each element, and the same by relaxation times. Tunnelling between modes gives 99% of it, or 3.5 W/(m K), which is left out of the shares of the heat above. In grains of 100 nm, whose walls scatter every phonon, it is 3.54 W/(m K), or 100% as much. That includes 3.5 W/(m K) of tunnelling, which was calculated again with the walls' scattering added to the modes' widths. Of the heat in those grains, tunnelling aside, half is carried below 38 cm⁻¹ and nine tenths below 188, and the lowest three branches carry 58%. Tunnelling isn't calculated again for the mean values without four-phonon scattering and with one isotope of each element, but is held at 3.5 W/(m K).", "By the fitted force constants, the lowest optical mode at Γ is 43 cm⁻¹, with 53% of its kinetic energy on O (49% on O1), 25% on C and 11% on Cl; and the lowest mode of the waves that double the cell, at q = (0, 0, 1/2), is 25 cm⁻¹, with 40% of its kinetic energy on O (34% on O1), 32% on C and 14% on Cl. Under 40 cm⁻¹ the fit can be off by tens of cm⁻¹, and can hide a weak instability. A mode can be low because its atoms are heavy, so these shares needn't show which atom is held most loosely.", "At 300 K its phonons are strongly damped. Heat then also shifts their frequencies, which is left out, and can change the value by a third or more. The widths and the four-phonon share may be too high, and the conductivity too low, since the crystal has stiff bonds, with phonons up to 3273 cm⁻¹, and where such bonds swing, as in a molecular ion, this method can overstate four-phonon scattering. Hydrogen's zero-point motion is large, and its effect on the force constants is left out. In our test, r²SCAN gave LiH 1.5 times its measured conductivity, and NaH 3 times a pressed pellet's.", "In its harmonic spectrum, by frozen waves, a mode at Γ or on the zone's boundary is too soft, beside the calculation's noise, to be sure of its frequency or that it's real.", "The remaining notes are on the crystal's structure and ground state.", "Its volume ends 8% smaller and its cell's c ends 7% shorter than in the measured structure from which it began. The calculation leaves out thermal and zero-point expansion."]}, "run_times": {"this_property": ["Drawing of randomly displaced supercells: 9 s on 4 vCPUs (AMD EPYC).", "r²SCAN+rVV10 single point, 146 runs: from 4 s (126 atoms, 4 k-points) to 50 s (210 atoms, 4 k-points) on 16 vCPUs, summing to 32 min.", "r²SCAN DFPT permittivity and Born charges with their ground state (42 atoms, 30 k-points, further k-points of its own for the field's response): 16 s on 16 vCPUs (Intel Xeon).", "phono3py and FourPhonon, phonon Boltzmann transport with three-phonon scattering and randomly sampled four-phonon processes, after a fit of force constants to given forces (42 atoms, 105 three-phonon q-points): 68 min on 16 vCPUs (Intel Xeon).", "Together these used 27 vCPU-hours."]}}